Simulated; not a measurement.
{"formula": "SrNiF5", "space_group": "P2_1/c", "property": "altermagnetism and spin splitting", "method": {"name": "r²SCAN+U (U = 2.4 eV on Ni)", "program": "dft", "known_error": "Its classing of a given order agreed with a second analysis for all 137 antiferromagnets in our tests, so it is as sure as the calculated order and structure."}, "notes": ["The remaining notes are on the crystal's structure and ground state.", "In our tests on five chlorides and bromides, the gap in r²SCAN with a U was up to 1.5 eV too narrow. We have tested no fluoride, whose gap may be several eV too narrow.", "r²SCAN+U can choose the wrong magnetic order, or give one to a crystal that really has none."], "caution": "Some of these results are doubtful; see the notes after them.", "values": {"is_altermagnet": false, "largest_spin_moment_within_a_sphere_μB": 0.91, "best_other_order_less_best_altermagnet_meV_per_magnetic_atom": -0.1}, "structure": {"cell": {"a": 5.343, "b": 8.658, "c": 8.306, "beta": 111.93}, "sites": [["Sr", "4e", 0.0428, -0.0196, 0.2671], ["Ni", "4e", 0.3536, 0.2461, 0.5855], ["F", "4e", 0.007, 0.1816, 0.4965], ["F", "4e", 0.2488, 0.0552, 0.0457], ["F", "4e", 0.2944, 0.7071, 0.3326], ["F", "4e", 0.3034, 0.2397, 0.321], ["F", "4e", 0.5643, 0.5467, 0.873]], "relaxed_in": "r²SCAN+U (U = 2.4 eV on Ni)", "starting_structure": "a guess, made by putting other elements into a known structure and scaling its cell"}, "ground_state": {"method": "r²SCAN+U", "program": "dft", "energy_above_hull_meV_per_atom": 15, "magnetic_order": "antiferromagnetic"}, "notes_on_the_results": {"notes": ["In the calculated order, spins are opposed in all of the Ni–Ni pairs at 4.15 Å and in all at 4.93 Å. The real crystal's pattern can be another.", "It isn't an altermagnet, since an inversion takes one spin's atoms to the other's, which makes the two spins' bands the same at every k-point. Of the orders that were searched, the best altermagnet lies within 0.5 meV per Ni of it, which is too close to rank. That compares the best order of each sort on the structure and k-points of the search's rougher runs, and so leaves out what each gains by relaxing.", "The remaining notes are on the crystal's structure and ground state.", "The crystal's relaxation moved far from the starting structure.", "The crystal lies 15 meV per atom above another structure of this formula, one built by analogy with a form of BaMnF₅, in space group P2_12_12_1."]}}